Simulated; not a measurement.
{"formula": "Mg2Pd5P", "space_group": "Pbam", "property": "electric field gradients and quadrupole couplings", "method": {"name": "r²SCAN", "program": "dft", "known_error": "In our tests on 74 crystals, 83 quadrupole couplings of various elements lay typically 10% from the measured ones, and within 25% four times in five, though small ones can be far off."}, "notes": ["The gradients are for atoms at rest. Vzz is the tensor's principal value of largest size. A coupling is the size of eQVzz/h, for the isotope's tabulated quadrupole moment Q (Stone, IAEA, INDC(NDS)-0833, 2021). A site's number counts its element's sites in the structure's order."], "caution": "Some of these results are doubtful; see the notes after them.", "structure": {"cell": {"a": 5.476, "b": 10.475, "c": 4.095}, "sites": [["Mg", "4g", 0.1556, 0.1468, 0], ["Pd", "2b", 0, 0, 0.5], ["Pd", "4g", 0.178, 0.4026, 0], ["Pd", "4h", 0.0793, 0.7292, 0.5], ["P", "2d", 0, 0.5, 0.5]], "relaxed_in": "r²SCAN", "starting_structure": "a calculated one from the Alexandria database"}, "values": {"sites": {"Mg": {"Vzz_1e21_V_per_m2": 0.68, "asymmetry": 0.49, "Vzz_axis": "at 79° to its shortest bond (to Pd)", "isotope": "25Mg", "quadrupole_coupling_size_MHz": 3.25, "highest_NQR_line_MHz": 0.934}, "Pd1": {"Vzz_1e21_V_per_m2": null}, "Pd2": {"Vzz_1e21_V_per_m2": null}, "Pd3": {"Vzz_1e21_V_per_m2": null}, "P": {"Vzz_1e21_V_per_m2": 3.2, "asymmetry": 0.43}}}, "ground_state": {"method": "r²SCAN", "program": "dft", "energy_above_hull_meV_per_atom": 16, "magnetic_order": "none"}, "notes_on_the_results": {"notes": ["In 10²¹ V/m², Vzz comes out as −5.25 (asymmetry 0.70) at Pd1, +1.89 (asymmetry 0.16) at Pd2 and −4.23 (asymmetry 0.62) at Pd3. That isn't given as a value, since it's what is left of large parts that cancel, on which our codes have disagreed.", "At P, a coarser mesh of k-points may change the gradient by up to a quarter, or by 0.04 × 10²¹ V/m² where it is small."]}, "run_times": {"this_property": ["r²SCAN single point with electric field gradients, 2 runs (16 atoms): 18 s (840 k-points) and 19 s (378 k-points) on 16 vCPUs (AMD EPYC)."]}}